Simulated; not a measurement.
{"formula": "BaBeH4", "space_group": "P4_2/nmc", "property": "band gap", "method": {"name": "HSE06, without phonons or spin–orbit coupling, but for the values that name the coupling", "program": "dft", "known_error": "In our tests on crystals other than halides to which it gave 4 to 6 eV, HSE06 missed 14 measured band gaps by 0.4 eV on average, nearly always too narrow, and 28 edges of absorption by as much, either way."}, "notes": ["HSE06's band edges were sought on its k-mesh, at points where the ground state's bands lie at or near their edges, and where its own levels pointed to a narrower gap. So a place that symmetry doesn't fix is usually taken from those bands, and is only rough.", "Coordinates of k are in the reciprocal axes of the conventional cell."], "caution": "The crystal's structure or ground state is in some doubt; see the notes after the results.", "values": {"band_gap_eV": 4.11, "gap_type": "indirect", "valence_top_at": "Γ", "conduction_bottom_at": "near k = (0.31, 0.31, 0)", "least_direct_gap_eV": 4.17, "least_direct_gap_at": "near k = (0, 0, 0.37)", "band_gap_with_spin_orbit_eV": 4.1}, "structure": {"origin_choice": 2, "cell": {"a": 4.811, "c": 6.664}, "sites": [["Ba", "2a", 0.75, 0.25, 0.75], ["Be", "2b", 0.75, 0.25, 0.25], ["H", "8g", 0.25, 0.5078, 0.625]], "relaxed_in": "r²SCAN", "starting_structure": "a calculated one, made by putting other elements into a structure from the Materials Project or the Crystallography Open Database and relaxing it with the learned potential PET-OMat"}, "ground_state": {"method": "r²SCAN", "program": "dft", "energy_above_hull_meV_per_atom": 6, "band_gap_eV": 3.49, "magnetic_order": "none"}, "notes_on_the_results": {"notes": ["The gap with spin–orbit coupling is HSE06's, less the 0.01 eV that the coupling takes from the gap in r²SCAN on this structure.", "The remaining notes are on the crystal's structure and ground state.", "The crystal lies 6 meV per atom above another structure of this formula, one built by analogy with a form of BaBeF₄, in space group Pnma."]}, "run_times": {"this_property": ["HSE06 single point with band energies (12 atoms, 32 k-points, bands at 4 k-points): 7 s on 16 vCPUs (Intel Xeon).", "r²SCAN+SOC single point with band energies (12 atoms, 64 k-points, with a search for the band edges over many further k-points): 6 s on 16 vCPUs (AMD EPYC).", "Together these used 3.5 vCPU-minutes.", "Of these, the runs added for a study of the band edges with spin–orbit coupling (methods run: r²SCAN+SOC) used 96 vCPU-seconds.", "A calculation may also rest on runs that weren't added for it."]}}